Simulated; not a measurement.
{"formula": "Rb3H2I", "space_group": "P-3m1", "property": "electric field gradients and quadrupole couplings", "method": {"name": "r²SCAN+rVV10", "program": "dft", "known_error": "In our tests on 74 crystals, 83 quadrupole couplings of various elements lay typically 10% from the measured ones, and within 25% four times in five, though small ones can be far off."}, "notes": ["The gradients are for atoms at rest. Vzz is the tensor's principal value of largest size. A coupling is the size of eQVzz/h, for the isotope's tabulated quadrupole moment Q (Stone, IAEA, INDC(NDS)-0833, 2021). A site's number counts its element's sites in the structure's order.", "Spin–orbit coupling is left out, which can move the gradients at and beside I. In our tests it moved some heavy elements' by next to nothing, and Bi's in Bi₂Se₃ by over half.", "Our tests had no ²H.", "The remaining notes are on the crystal's structure and ground state.", "The gap in r²SCAN+rVV10 is typically 20 to 30% too narrow, by our tests."], "structure": {"cell": {"a": 4.548, "c": 11.218}, "sites": [["Rb", "1a", 0, 0, 0], ["Rb", "2d", "1/3", "2/3", 0.2858], ["H", "2d", "1/3", "2/3", 0.8575], ["I", "1b", 0, 0, 0.5]], "relaxed_in": "r²SCAN+rVV10", "starting_structure": "a calculated one from the Open Quantum Materials Database"}, "values": {"sites": {"Rb1": {"Vzz_1e21_V_per_m2": 3.31, "asymmetry": 0.0, "isotope": "87Rb", "quadrupole_coupling_size_MHz": 10.7, "highest_NQR_line_MHz": 5.34}, "Rb2": {"Vzz_1e21_V_per_m2": -0.41, "asymmetry": 0.0, "isotope": "87Rb", "quadrupole_coupling_size_MHz": 1.33, "highest_NQR_line_MHz": 0.664}, "H": {"Vzz_1e21_V_per_m2": -0.023, "asymmetry": 0.0, "isotope": "2H", "quadrupole_coupling_size_MHz": 0.0016, "highest_NQR_line_MHz": 0.0012}, "I": {"Vzz_1e21_V_per_m2": 9.89, "asymmetry": 0.0, "Vzz_axis": "along c", "isotope": "127I", "quadrupole_coupling_size_MHz": 165, "highest_NQR_line_MHz": 49.4}}}, "ground_state": {"method": "r²SCAN+rVV10", "program": "dft", "energy_above_hull_meV_per_atom": 40, "magnetic_order": "none"}, "notes_on_the_results": {"notes": ["By Löwdin's projections, I's p orbital along the axis of Vzz holds 1.89 electrons, and the two across it 1.93 each on average. These counts move charge from anions to cations, so they compare only between sites with like neighbours, and to about 0.03 electron. In our tests an imbalance of under 0.2 electron followed the gradient poorly."]}, "run_times": {"this_property": ["r²SCAN+rVV10 single point with electric field gradients (6 atoms, 243 k-points): 15 s on 4 vCPUs (Intel Xeon).", "r²SCAN+rVV10 single point (6 atoms, 243 k-points): 34 s on 4 vCPUs (Intel Xeon).", "Together these used 3.3 vCPU-minutes."]}}